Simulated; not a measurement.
{"formula": "Cs2Rb5Au3O2", "space_group": "I4/mmm", "property": "spin–orbit splittings at the band edges", "method": {"name": "r²SCAN with spin–orbit coupling", "program": "dft", "known_error": "In our tests on 11 semiconductors with no atom heavier than tellurium, r²SCAN's split-off energies were typically 5% under the measured ones (in Carrier and Wei, arXiv:cond-mat/0403409), while its gaps are usually too narrow, and its spin splittings have had only one test against measurement (Sakano et al., arXiv:1205.3005)."}, "notes": ["The bands, and so the gap, were made self-consistent with spin–orbit coupling, with no atom moved.", "The crystal has an inversion, which with time reversal keeps every level twofold, so no band's spins are split.", "Coordinates of k are in the reciprocal axes of the conventional cell.", "The remaining notes are on the crystal's structure and ground state.", "In an intermetallic compound, boride, carbide or silicide of a transition metal, the gap in r²SCAN can be too wide as well as too narrow."], "structure": {"cell": {"a": 5.532, "c": 28.686}, "sites": [["Cs", "4e", 0, 0, 0.1918], ["Rb", "2a", 0, 0, 0], ["Rb", "8g", 0, 0.5, 0.094], ["Au", "2b", 0, 0, 0.5], ["Au", "4e", 0, 0, 0.3235], ["O", "4e", 0, 0, 0.0972]], "relaxed_in": "r²SCAN", "starting_structure": "a calculated one from the Alexandria database"}, "values": {"r²SCAN_gap_without_the_coupling_eV": 0.58, "r²SCAN_gap_with_the_coupling_eV": 0.53, "valence_top_at": "near k = (0, 0, 0.4)", "conduction_bottom_at": "zone-boundary point k = (0.5, 0, 0.5)", "valence_spin_splitting_meV": 0, "valence_spin_splitting_coefficient_α_eV_Å": 0, "conduction_spin_splitting_meV": 0, "conduction_spin_splitting_coefficient_α_eV_Å": 0}, "ground_state": {"method": "r²SCAN", "program": "dft", "energy_above_hull_meV_per_atom": 12, "magnetic_order": "none"}, "notes_on_the_results": {"notes": ["Without the coupling, neither edge is a threefold level that lies clear of the other bands, so no split-off energy is given."]}, "run_times": {"this_property": ["r²SCAN+SOC single point with band energies (12 atoms, 49 k-points, with a search for the band edges over many further k-points): 24 s on 16 vCPUs (Intel Xeon)."]}}